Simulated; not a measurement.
{"material": "amorphous SiO₂/largely crystalline HfO₂ with an oxide layer of 75% Yb and 25% Ba", "family": "dipole layers between amorphous silica and largely crystalline hafnia", "design": {"dopant": "Ba", "codopant": "Yb", "share": 75}, "added_cations_1e14_per_cm2": {"Ba": 1.81, "Yb": 5.44}, "method": "Learned potentials made this structure. NEP89 quenched the two films, and PET-MAD relaxed them, and then, with every mass set to 25 u, melted the middle of the stack at 5000 K, held it at 3200 K for 4.5 ps, cooled it to 1400 K in 9 ps and then to 100 K, and relaxed it. r²SCAN in VASP at 420 eV (PAW, Γ point, dipole correction) then relaxed it for up to 12 steps, towards 0.12 eV/Å. Atoms tagged 0 stayed where the potentials put them, and those tagged 2 moved as one body. A threshold shift is the vacuum step of a blank, which is the same stack with a layer of HfO₂, less this stack's. The learned potential is poor for open 4f shells, so it melted Lu in place of Yb, and only the DFT relaxation tells the two apart. There Yb is trivalent, with its 4f electrons held in the core, so their levels are left out of the gap. Our DFT code has no PAW file of Eu, Gd or Yb with 4f in the core, so VASP calculated these cells. The undoped ones are our DFT code's.", "check_against_measurements": "This method missed its check: for six elements, differences between mean shifts were 0.32 V off, where 0.25 was allowed and predicting no change gives 0.44. That supports a large change's direction, and not its size. The other quantities are unchecked. No measured shift was compared for Ba. No measured shift was compared for Yb.", "limits": "There is no silicon channel, gate metal or fixed charge, and the layer was put at the interface by hand. The potentials have no explicit long-range electrostatics. PET-MAD's energies favour large dipoles more than r²SCAN's do, so it probably exaggerates differences between layers. The slab's free faces can set its gap. The melt's height is fixed by an assumed volume for each oxide, which the added thickness mostly repeats.", "note": "This is one small glass. Its step scatters from glass to glass by 0.6 to 1.2 V, depending on the layer, so only the mean of many is a prediction. A state's shares are of its weight inside VASP's PAW spheres, and another division would give other shares.", "zero_of_the_shifts": "The blank only adds HfO₂ to HfO₂, which should shift nothing, yet its vacuum step lies 0.26 ± 0.05 V from that of the stack with no layer, for an unknown cause. So the zero of these shifts is unsure by about that much, and those from the blank were mostly more negative than the measured ones.", "threshold_shift_of_all_cells_V": {"mean": -0.688, "standard_error": 0.084, "cells": 128, "mean_from_the_stack_with_no_layer": -0.423}, "r2SCAN": {"vacuum_step_hafnia_less_silica_eV": -1.824, "slab_gap_eV": 3.222, "highest_filled_state_shares": {"Si": 0.0, "O": 0.91, "Hf": 0.0, "Yb": 0.09, "Ba": 0.0}, "lowest_empty_state_shares": {"Si": 0.0, "O": 0.14, "Hf": 0.86, "Yb": 0.0, "Ba": 0.0}, "threshold_shift_V": 0.296, "largest_force_left_eV_per_angstrom": 0.265, "dopants": {"Ba": {"effective_coordination_number": 8.04, "oxygen_bond_angstrom": 2.793, "share_of_its_oxygens_on_Si": 0.59, "share_of_its_oxygens_on_Hf": 0.65}, "Yb": {"effective_coordination_number": 5.45, "oxygen_bond_angstrom": 2.206, "share_of_its_oxygens_on_Si": 0.54, "share_of_its_oxygens_on_Hf": 0.54}}, "Si_O_Si_bridges": 40, "oxygens_on_one_Si": 16, "O_O_bonds": 0}, "structure_from_the_learned_potentials": {"cell_angstrom": [10.5, 10.5, 29.0], "elements": "Si O O O O O O O O O Si O Si O O Si Si Si O O O O Si O O O O O Si O O Si O O O Si Si O O O O O O O O Si O Si O O Si Si Si O Si Si Si Si O O Si O O Si O O O Si O O Si O O O Hf Hf Hf O O Hf Hf O O O O Hf O O O Hf O O Hf O O O Hf O O Hf Hf Hf O Hf O O O O Hf O Hf O O O Hf Hf O O O O Hf O Hf O Hf O O O O Hf O O O O O O O Hf O O O O Hf Hf O O Yb O O O Yb Yb Yb O Ba O O O Ba Yb O Yb O", "tags": "1011111110001011000010010010010011111100010010001011111110001100110001112112111111112222111212121212212112212222211121222121221212221121112112221111111111111111111", "positions_angstrom": [[8.309, 5.538, 11.012], [1.604, 3.578, 8.702], [9.031, 1.634, 9.661], [0.316, 2.838, 10.958], [7.327, 5.356, 12.261], [8.044, 9.753, 9.943], [6.384, 1.112, 11.3], [5.895, 4.456, 10.214], [5.5, 9.28, 10.671], [5.848, 6.997, 9.065], [1.526, 3.075, 7.169], [8.261, 9.441, 5.438], [9.195, 2.769, 10.803], [1.726, 1.472, 7.103], [2.998, 7.03, 14.412], [2.137, 8.396, 14.673], [8.939, 3.014, 6.084], [4.393, 4.19, 7.111], [9.164, 0.213, 7.561], [5.529, 4.785, 6.052], [3.623, 0.583, 10.611], [5.599, 0.946, 6.266], [9.341, 0.075, 5.943], [2.081, 9.307, 13.286], [7.541, 5.536, 7.622], [2.897, 3.779, 6.505], [4.262, 1.87, 12.911], [0.413, 10.182, 5.681], [8.28, 0.438, 8.881], [9.689, 6.097, 11.777], [4.138, 5.215, 8.344], [7.196, 8.347, 6.07], [8.4, 5.454, 15.048], [0.438, 1.144, 17.25], [1.01, 9.844, 10.677], [1.098, 10.17, 12.272], [1.528, 8.862, 9.48], [1.475, 5.16, 10.792], [1.435, 9.415, 7.921], [3.192, 10.084, 6.033], [8.231, 4.339, 5.38], [10.082, 10.078, 12.792], [5.116, 2.912, 7.806], [6.744, 0.899, 8.596], [8.24, 6.735, 9.916], [7.1, 5.345, 6.062], [7.702, 2.66, 7.107], [7.386, 6.855, 8.566], [3.09, 8.638, 9.821], [7.171, 6.848, 5.382], [1.53, 3.616, 10.289], [4.978, 5.696, 9.705], [3.171, 1.652, 11.751], [8.769, 4.23, 10.174], [4.221, 9.791, 9.811], [8.678, 9.554, 13.397], [6.865, 10.147, 11.005], [1.708, 10.411, 6.665], [7.702, 8.119, 7.599], [9.097, 1.572, 5.292], [0.637, 6.513, 11.118], [2.892, 3.091, 11.021], [4.488, 10.1, 8.262], [6.295, 1.896, 7.404], [0.713, 7.473, 9.811], [1.782, 1.126, 12.417], [5.653, 8.899, 6.088], [4.717, 10.113, 6.653], [10.487, 3.394, 6.595], [1.263, 6.945, 12.533], [8.969, 4.375, 16.112], [4.046, 6.212, 10.919], [5.087, 5.997, 23.708], [0.322, 7.832, 18.514], [6.029, 7.767, 19.3], [6.526, 9.5, 22.181], [7.367, 1.613, 15.48], [5.498, 0.682, 15.466], [5.377, 7.424, 17.547], [0.493, 0.863, 19.156], [2.349, 7.905, 19.44], [9.519, 5.761, 19.63], [7.775, 0.978, 17.319], [5.32, 0.556, 18.224], [2.645, 5.999, 23.657], [1.276, 2.5, 22.176], [10.338, 9.499, 23.708], [5.411, 0.75, 21.89], [2.634, 6.918, 17.627], [4.174, 3.182, 14.617], [1.304, 9.528, 20.127], [0.16, 7.75, 21.893], [3.949, 0.352, 16.739], [5.412, 7.748, 21.894], [4.698, 4.821, 15.821], [0.161, 4.25, 21.892], [4.21, 6.692, 16.165], [2.645, 2.5, 23.649], [6.517, 9.7, 20.107], [9.192, 4.248, 23.285], [6.529, 2.499, 22.186], [8.23, 4.06, 19.554], [10.338, 5.999, 23.708], [7.644, 0.847, 19.296], [9.276, 2.324, 19.419], [5.411, 4.248, 21.894], [2.687, 0.747, 21.694], [1.908, 3.957, 17.829], [1.277, 6.0, 22.182], [2.646, 9.503, 23.654], [3.939, 4.247, 23.282], [7.896, 2.502, 23.664], [7.939, 4.245, 21.701], [3.153, 9.242, 15.689], [2.735, 3.82, 19.633], [9.315, 7.785, 19.805], [7.939, 0.755, 21.701], [1.353, 2.51, 20.095], [7.938, 7.749, 21.7], [5.086, 9.498, 23.705], [3.939, 0.748, 23.279], [6.812, 2.583, 20.023], [6.526, 5.998, 22.184], [7.904, 7.961, 18.535], [3.94, 7.748, 23.283], [7.896, 9.503, 23.654], [9.333, 10.11, 19.37], [2.689, 4.251, 21.695], [4.118, 8.778, 19.612], [9.191, 7.749, 23.284], [10.34, 2.498, 23.705], [0.16, 0.749, 21.89], [1.86, 5.935, 19.989], [0.701, 7.997, 15.248], [5.087, 2.497, 23.708], [4.104, 2.501, 19.798], [2.71, 0.416, 18.473], [4.185, 0.491, 19.811], [7.896, 6.0, 23.656], [8.238, 0.117, 14.539], [6.543, 5.985, 20.074], [2.689, 7.749, 21.699], [1.276, 9.499, 22.18], [9.192, 0.749, 23.284], [8.802, 8.114, 14.074], [2.342, 3.911, 14.293], [3.05, 5.547, 12.612], [0.035, 4.948, 16.137], [8.379, 2.626, 12.147], [4.798, 4.485, 13.102], [0.742, 5.783, 17.997], [1.154, 2.889, 16.096], [10.104, 6.528, 14.081], [3.127, 1.968, 15.982], [9.374, 9.352, 16.666], [9.134, 2.857, 15.578], [6.407, 3.112, 14.528], [8.235, 4.394, 17.557], [5.02, 9.354, 13.529], [6.429, 5.426, 14.221], [5.586, 7.247, 14.782], [6.272, 3.176, 11.886], [7.434, 9.426, 12.364]]}, "structure_after_r2SCAN": {"cell_angstrom": [10.5, 10.5, 29.0], "elements": "Si O O O O O O O O O Si O Si O O Si Si Si O O O O Si O O O O O Si O O Si O O O Si Si O O O O O O O O Si O Si O O Si Si Si O Si Si Si Si O O Si O O Si O O O Si O O Si O O O Hf Hf Hf O O Hf Hf O O O O Hf O O O Hf O O Hf O O O Hf O O Hf Hf Hf O Hf O O O O Hf O Hf O O O Hf Hf O O O O Hf O Hf O Hf O O O O Hf O O O O O O O Hf O O O O Hf Hf O O Yb O O O Yb Yb Yb O Ba O O O Ba Yb O Yb O", "tags": "1011111110001011000010010010010011111100010010001011111110001100110001112112111111112222111212121212212112212222211121222121221212221121112112221111111111111111111", "positions_angstrom": [[8.569, 5.587, 10.904], [1.604, 3.578, 8.702], [9.031, 1.66, 9.629], [0.466, 2.709, 10.946], [7.484, 5.357, 12.032], [8.156, 9.715, 9.902], [6.602, 0.965, 11.477], [5.949, 4.399, 10.098], [5.649, 9.215, 10.64], [5.848, 6.997, 9.065], [1.526, 3.075, 7.169], [8.261, 9.441, 5.438], [9.349, 2.786, 10.741], [1.726, 1.472, 7.103], [3.442, 7.264, 14.326], [2.444, 8.488, 14.72], [8.939, 3.014, 6.084], [4.393, 4.19, 7.111], [9.164, 0.213, 7.561], [5.529, 4.785, 6.052], [3.836, 0.535, 10.68], [5.599, 0.946, 6.266], [9.341, 0.075, 5.943], [1.978, 9.334, 13.386], [7.541, 5.536, 7.622], [2.897, 3.779, 6.505], [4.502, 2.014, 12.821], [0.413, 10.182, 5.681], [8.28, 0.438, 8.881], [9.86, 6.212, 11.749], [4.138, 5.215, 8.344], [7.196, 8.347, 6.07], [8.703, 5.558, 14.792], [1.019, 1.426, 17.064], [1.164, 9.878, 10.691], [1.202, 10.272, 12.268], [1.633, 8.881, 9.475], [1.573, 5.098, 10.841], [1.435, 9.415, 7.921], [3.192, 10.084, 6.033], [8.231, 4.339, 5.38], [10.144, 10.394, 12.67], [5.116, 2.912, 7.806], [6.744, 0.899, 8.596], [8.358, 6.768, 9.828], [7.1, 5.345, 6.062], [7.702, 2.66, 7.107], [7.386, 6.855, 8.566], [3.192, 8.63, 9.823], [7.171, 6.848, 5.382], [1.636, 3.578, 10.286], [5.018, 5.66, 9.674], [3.37, 1.687, 11.722], [9.095, 4.288, 10.088], [4.352, 9.748, 9.816], [8.862, 9.663, 13.341], [7.033, 10.018, 11.03], [1.708, 10.411, 6.665], [7.702, 8.119, 7.599], [9.097, 1.572, 5.292], [0.845, 6.514, 11.116], [3.039, 3.045, 10.904], [4.488, 10.1, 8.262], [6.295, 1.896, 7.404], [0.868, 7.474, 9.818], [2.034, 1.146, 12.472], [5.653, 8.899, 6.088], [4.717, 10.113, 6.653], [10.487, 3.394, 6.595], [1.5, 6.94, 12.526], [9.284, 4.538, 15.903], [4.108, 6.174, 10.888], [5.844, 6.426, 23.437], [1.002, 8.285, 18.348], [6.699, 8.204, 19.036], [7.283, 9.929, 21.91], [7.682, 1.834, 15.346], [5.692, 1.178, 15.238], [6.025, 7.569, 17.389], [1.221, 1.23, 18.976], [3.028, 8.301, 19.219], [10.161, 6.123, 19.172], [8.253, 1.243, 17.161], [5.749, 0.845, 17.868], [3.402, 6.428, 23.386], [2.032, 2.928, 21.905], [11.095, 9.928, 23.437], [6.168, 1.179, 21.619], [3.303, 7.33, 17.418], [4.645, 3.277, 14.56], [2.032, 9.936, 19.912], [0.917, 8.178, 21.622], [4.242, 0.661, 16.602], [6.169, 8.177, 21.623], [5.114, 5.042, 15.663], [0.918, 4.679, 21.621], [4.797, 6.924, 16.016], [3.402, 2.929, 23.378], [7.205, 10.166, 19.838], [9.948, 4.677, 23.014], [7.286, 2.928, 21.915], [8.897, 4.446, 19.291], [11.095, 6.428, 23.436], [8.445, 1.238, 19.127], [9.968, 2.742, 19.144], [6.168, 4.677, 21.622], [3.444, 1.176, 21.423], [2.397, 4.447, 17.556], [2.034, 6.429, 21.911], [3.402, 9.932, 23.383], [4.696, 4.676, 23.011], [8.653, 2.931, 23.393], [8.696, 4.674, 21.43], [3.395, 9.548, 15.582], [3.309, 4.302, 19.313], [9.947, 8.109, 19.533], [8.696, 1.184, 21.43], [2.026, 2.938, 19.848], [8.695, 8.178, 21.429], [5.843, 9.927, 23.434], [4.696, 1.176, 23.008], [7.503, 2.953, 19.802], [7.282, 6.427, 21.912], [8.567, 8.432, 18.261], [4.697, 8.177, 23.012], [8.653, 9.932, 23.383], [10.06, 10.493, 19.191], [3.446, 4.68, 21.424], [4.798, 9.187, 19.315], [9.948, 8.178, 23.013], [11.096, 2.927, 23.434], [0.917, 1.178, 21.619], [2.512, 6.35, 19.738], [1.177, 7.803, 15.481], [5.844, 2.926, 23.437], [4.729, 2.997, 19.436], [3.263, 0.876, 18.384], [4.895, 1.014, 19.564], [8.653, 6.429, 23.385], [8.283, 0.22, 14.424], [7.316, 6.466, 19.842], [3.446, 8.178, 21.428], [2.033, 9.928, 21.909], [9.949, 1.178, 23.013], [9.342, 8.365, 14.129], [2.707, 4.054, 14.203], [3.282, 5.598, 12.678], [0.331, 5.165, 15.938], [8.499, 2.735, 12.067], [5.092, 4.572, 13.006], [1.365, 6.347, 17.484], [1.577, 3.244, 15.922], [10.419, 6.639, 14.054], [3.486, 2.319, 15.967], [10.017, 9.805, 16.462], [9.48, 3.011, 15.397], [6.784, 3.363, 14.422], [8.54, 4.608, 17.329], [5.242, 9.702, 13.461], [6.747, 5.609, 13.981], [6.029, 7.511, 14.594], [6.422, 3.207, 11.769], [7.662, 9.236, 12.338]]}, "run_times": ["melt and quench of 2 cells with the learned potential PET-MAD, 64 runs (163 atoms): 3,443 to 9,035 s each on 4 vCPUs (AMD EPYC, Intel Xeon).", "r²SCAN relaxation in VASP, 128 runs (163 atoms): 1,469 to 5,126 s each on 16 vCPUs (AMD EPYC, Intel Xeon).", "HSE06 single point in VASP, 4 runs (163 atoms): 1,320 to 2,649 s each on 16 vCPUs (AMD EPYC, Intel Xeon)."]}